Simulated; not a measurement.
{"formula": "MoZnAl2", "space_group": "I4/mmm", "property": "plasma frequency and Fermi velocity", "method": {"name": "r²SCAN", "program": "The DFT code and BoltzTraP2 26.3.1", "known_error": "In our tests on 28 metals, its plasma frequencies missed the measured ones by 13% in the median and were mostly too high, most of all in the magnets Fe and FeSn, at 1.7 and 2.6 times the measured."}, "notes": ["BoltzTraP2 interpolated the bands from 330 irreducible k-points. The sums over the Fermi surface are at 300 K, without spin–orbit coupling. The plasma frequency is Drude's, unscreened. All electrons are taken to have one mean free path λ, which isn't calculated. Correlations that make electrons heavier are left out."], "values": {"plasma_frequency_eV": 2.05, "rms_fermi_velocity_1e5_m_per_s": 5.82, "resistivity_times_mean_free_path_1e-16_ohm_m2": 68.6, "lowest_plasma_frequency_eV": 2.02, "highest_plasma_frequency_eV": 2.07, "resistivity_times_mean_free_path_along_best_axis_1e-16_ohm_m2": 66.0, "resistivity_times_mean_free_path_along_worst_axis_1e-16_ohm_m2": 74.4}, "structure": {"cell": {"a": 3.762, "c": 8.27}, "sites": [["Mo", "2a", 0, 0, 0], ["Zn", "2b", 0, 0, 0.5], ["Al", "4d", 0, 0.5, 0.25]], "relaxed_in": "r²SCAN", "starting_structure": "a calculated one from the Alexandria database"}, "ground_state": {"method": "r²SCAN", "program": "dft", "energy_above_hull_meV_per_atom": 0, "magnetic_order": "none"}, "notes_on_the_results": {"notes": ["The plasma frequency is 2.07 eV in the ab plane and 2.02 along c, with a root mean square of 2.05. On their own k-mesh, these sums have 0.070 states per eV and atom at the Fermi level.", "The resistivity times λ is 66.0 × 10⁻¹⁶ Ω m² in the ab plane and 74.4 along c, with a harmonic mean of 68.6."]}, "run_times": {"this_property": ["r²SCAN single point with band energies, 3 runs (4 atoms, 864 k-points): from 7 s (bands at 114 k-points) to 11 s (bands at 320 k-points) on 4 vCPUs (AMD EPYC), summing to 26 s.", "BoltzTraP2, band interpolation and Boltzmann transport, 2 runs (4 atoms, 3 bands): 6 s (114 irreducible k-points) and 6 s (330 irreducible k-points) on 4 vCPUs (AMD EPYC).", "Together these used 2.5 vCPU-minutes."]}}